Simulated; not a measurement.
{"formula": "NbRuGe", "space_group": "Pnma", "property": "optical response and colour of a metal", "method": {"name": "r²SCAN", "program": "dft", "known_error": "In our tests on 21 metals, its reflectance near 633 nm missed the measured one by 4 percentage points in the median, but by 19 to 28 in copper, TiN and AuAl₂, and in an earlier test by 38 in VN."}, "notes": ["The spectrum is that of independent particles, without local fields or spin–orbit coupling. The free electrons' damping isn't calculated, but taken as 0.1 eV. The transitions between bands are smeared by 0.1 eV, and their lifetimes, which would smooth peaks and dips, are left out.", "A reflectance is a flat surface's at normal incidence, and the colour is that of its mirror reflection in daylight. They and ε are means over polarisations. The film is free-standing and has that mean ε, and the sunlight is AM1.5G. The sphere is far smaller than the wavelength, and a value for a range is a mean over photon energy.", "The lowest plasmon is taken as the first energy at which ε₁ rises through zero with an ε₂ under 2, or under 5 if that zero is sharp. The strongest peak of energy loss can lie far higher. Over 8 eV ε₁ often grazes zero, so the plasmon can be many eV wide, and another zero could have counted. Its energy hasn't been tested against measurement."], "structure": {"cell": {"a": 6.357, "b": 3.958, "c": 7.378}, "sites": [["Nb", "4c", 0.0215, 0.25, 0.1913], ["Ru", "4c", 0.1479, 0.25, 0.5618], ["Ge", "4c", 0.2635, 0.25, 0.881]], "relaxed_in": "r²SCAN", "starting_structure": "a calculated one, made by putting other elements into a structure from the Materials Project or the Crystallography Open Database and relaxing it with the learned potential PET-OMat"}, "values": {"unscreened_plasma_energy_of_free_electrons_eV": 3.12, "least_unscreened_plasma_energy_over_polarisations_eV": 2.65, "polarisation_of_plasmon_and_onset": "along c", "lowest_plasmon_eV": 22.05, "interband_onset_eV": null, "reflectance_percent": {"450 nm": 54, "550 nm": 55, "633 nm": 55, "650 nm": 55}, "permittivity_at_633_nm": {"ε1": 7.0, "ε2": 27}, "interband_ε2": {"0.5 eV": 24, "0.75 eV": 33, "1 eV": 44, "1.25 eV": 44, "1.5 eV": 31, "2 eV": 27, "3 eV": 20, "5 eV": 11}, "colour_CIELAB": {"L*": 79, "a*": 0, "b*": 2, "C*": 2}, "sunlight_absorbed_by_an_opaque_piece_percent": 43, "daylight_through_a_10_nm_film_percent": 17, "width_of_hyperbolic_range_eV": 0.0, "absorption_of_a_small_sphere_in_water_um2_per_um3": {"400 to 700 nm": 11, "700 to 1350 nm": 3.7}, "mean_interband_ε2_from_800_to_2500_nm": 37}, "ground_state": {"method": "r²SCAN", "program": "dft", "energy_above_hull_meV_per_atom": 12, "magnetic_order": "none"}, "notes_on_the_results": {"notes": ["The free electrons' plasma energy is 3.12 eV (2.7 along a, 2.9 along b and 3.7 along c). The plasmon is given for light polarised along c, where the crystal conducts best. That polarisation's ε₁ first rises through zero at 0.60 eV, but with an ε₂ of 27 that is too damped to count as a plasmon. The lowest zero that is sharp, or has little loss, is the plasmon at 22.05 eV.", "Up to 8 eV, the mean ε₂ of the transitions between bands has a local peak of 46 at 1.1 eV. For light polarised along c, the ε₂ of the transitions between bands is already over 1 at 0.3 eV, the lowest energy that is looked at, so no onset is given. A clear window, in which it stays under 1 just above the plasmon, is looked for only where the plasmon lies under 5 eV.", "At 633 nm, depending on the polarisation, it reflects 57% along a, 57% along b and 53% along c, a contrast of 3 points by the unrounded values.", "The absorption of a small sphere of it in water has no strong, clear peak between 0.5 and 5 eV, but rises to 43 μm² per μm³ by 5 eV. The sphere's plasmon needs ε₁ near −3.5 and a small ε₂.", "From 2.77 eV to 3.94 eV, ε₁ is negative for one polarisation and positive for another, and that is the widest of several such stretches. But to count as hyperbolic it has to be larger in size than ε₂ in both, and no such range is 0.05 eV wide. Within that stretch it comes nearest at 3.80 eV, where ε is −0.01 + 14i along a, 1.9 + 15i along b and −2.1 + 17i along c.", "The remaining notes are on the crystal's structure and ground state.", "The crystal lies 12 meV per atom above another structure of this formula, one built by analogy with a form of NbRuSi, in space group Ima2."]}, "run_times": {"this_property": ["r²SCAN single point with independent-particle optics (12 atoms, 320 k-points, 160-point k-mesh for the optics, 185 bands, k·p interpolation between the k-points): 94 s on 4 vCPUs (AMD EPYC)."]}}